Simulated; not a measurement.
{"formula": "La2WMoC3", "space_group": "Cm", "property": "orbital make-up of the electronic states", "method": {"name": "r²SCAN, with Löwdin's projections of the states", "program": "our DFT code", "known_error": "In our tests on 61 crystals, our DFT code and VASP agreed within 0.05 eV on a centre and 1 point on a share nine times in ten, but another choice of orbitals often changes a share by 10 to 60% of itself, and typically moves a centre by 0.1 eV, or by 0.3 for an early metal's d and 0.7 for a metal's p."}, "notes": ["Our DFT code projects the states on free atoms' orbitals, made orthogonal by Löwdin's method, and our own script averages over energy, so counts and shares are approximate.", "A shell's centre is the mean energy of the middle 80% of its filled states, over all its element's atoms, and its marks are the means around their 10% and 90% points. Its count includes its share of the bonds, so a formally empty shell has one too.", "Energies are from the Fermi level, and states are counted down to −12 eV, or −17 for La 5d, W 5d, Mo 4d and C 2p. A shell may have gaps between its marks, so its centre is a mean and needn't be a level. Weight in a distant band can pull a mark far out, and the centre too.", "Densities of states are of both spins, and are converged to about 5%, except beside narrow peaks and in dips. Those at the Fermi level are averaged over about 0.1 eV, so beside a steep edge they take in its tail.", "The rest of the states lies in shells that aren't named, such as most elements' outer s, or in no orbital, as between the atoms. Most metals' empty p shells aren't projected on, so their neighbours' counts and shares take in part of that weight.", "The d shell of La is wide enough to take in part of the neighbours' states, so its weight in the filled states and at the Fermi level can be too high.", "The f shell of La is empty in the free atom, so its count is mixed in from other states, and its weight in the filled states and at the Fermi level depends much on the projection.", "These states are calculated without spin–orbit coupling, which would split W 5d."], "values": {"filled_shells": {"La 5d": {"electrons_per_atom": 2.1, "centre_eV": null, "lower_mark_eV": null, "upper_mark_eV": -0.5}, "La 4f": {"electrons_per_atom": 0.2, "centre_eV": -1.87, "lower_mark_eV": -6.1, "upper_mark_eV": -0.3}, "W 5d": {"electrons_per_atom": 4.7, "centre_eV": null, "lower_mark_eV": null, "upper_mark_eV": -0.5}, "Mo 4d": {"electrons_per_atom": 5.0, "centre_eV": -2.85, "lower_mark_eV": null, "upper_mark_eV": -0.5}, "C 2p": {"electrons_per_atom": 3.2, "centre_eV": -3.29, "lower_mark_eV": -5.1, "upper_mark_eV": -1.6}}, "states_at_the_fermi_level_per_eV_per_atom": 0.32, "mean_states_per_eV_per_atom_in_ranges_from_the_fermi_level": {"−1.5 to 0 eV": 0.53, "−0.3 to 0 eV": 0.44, "0 to 0.3 eV": 0.4, "0 to 1.5 eV": 0.45}, "shares_at_the_fermi_level_percent": {"Mo 4d": 26, "La 5d": 25, "W 5d": 20, "C 2p": 15, "La 4f": 6, "the rest": 8}, "states_at_the_fermi_level_per_eV_per_atom_of_its_element": {"La 5d": 0.27, "La 4f": 0.071, "W 5d": 0.44, "Mo 4d": 0.57, "C 2p": 0.11}}, "structure": {"cell": {"a": 12.508, "b": 3.462, "c": 6.012, "beta": 117.24}, "sites": [["La", "2a", 0, 0, 0], ["La", "2a", 0.2068, 0, 0.6083], ["W", "2a", 0.4409, 0, 0.4818], ["Mo", "2a", 0.7638, 0, 0.1194], ["C", "2a", 0.3506, 0, 0.0827], ["C", "2a", 0.6021, 0, 0.799], ["C", "2a", 0.8579, 0, 0.5232]], "relaxed_in": "r²SCAN", "starting_structure": "a calculated one from the Open Quantum Materials Database"}, "ground_state": {"method": "r²SCAN", "program": "our DFT code", "energy_above_hull_meV_per_atom": 21, "magnetic_order": "none"}, "notes_on_the_results": {"notes": ["Part of La 5d lies far down, among the s bands, which pull its lower mark down to −9.4 eV, and can pull its centre too, which comes out at −2.71 eV, so neither is given as a value.", "Part of W 5d lies far down, among the s bands, which pull its lower mark down to −8.2 eV, and can pull its centre too, which comes out at −3.14 eV, so neither is given as a value.", "Part of Mo 4d lies far down, among the s bands, which pull its lower mark down to −7.5 eV, so that isn't given as a value.", "Within 1.5 eV of the Fermi level the density of states, per eV and atom and averaged over about 0.1 eV, is highest (0.77) at −0.50 eV. It stays above half of that from −1.28 to −0.12 eV. Within 1.5 eV of the Fermi level it is lowest (0.32) at the Fermi level."]}, "run_times": {"this_property": ["Our DFT code, r²SCAN single point with density of states (7 atoms, 847 k-points, 4,800-point k-mesh for the density of states): 67 s on 16 vCPUs (AMD EPYC)."]}}